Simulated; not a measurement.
{"formula": "Y3Sc5S8", "space_group": "R-3m", "property": "optical response and colour of a metal", "method": {"name": "r²SCAN", "program": "dft", "known_error": "In our tests on 21 metals, its reflectance near 633 nm missed the measured one by 4 percentage points in the median, but by 19 to 28 in copper, TiN and AuAl₂, and in an earlier test by 38 in VN."}, "notes": ["The spectrum is that of independent particles, without local fields or spin–orbit coupling. The free electrons' damping isn't calculated, but taken as 0.1 eV. The transitions between bands are smeared by 0.1 eV, and their lifetimes, which would smooth peaks and dips, are left out.", "A reflectance is a flat surface's at normal incidence, and the colour is that of its mirror reflection in daylight. They and ε are means over polarisations. The film is free-standing and has that mean ε, and the sunlight is AM1.5G. The sphere is far smaller than the wavelength, and a value for a range is a mean over photon energy.", "The lowest plasmon is taken as the first energy at which ε₁ rises through zero with an ε₂ under 2, or under 5 if that zero is sharp. The strongest peak of energy loss can lie far higher."], "values": {"unscreened_plasma_energy_of_free_electrons_eV": 6.04, "polarisation_of_plasmon_and_onset": "none, as they are those of the mean ε", "lowest_plasmon_eV": 2.92, "interband_onset_eV": null, "width_of_clear_window_above_plasmon_eV": 0.0, "reflectance_percent": {"450 nm": 29, "550 nm": 68, "633 nm": 82, "650 nm": 84}, "permittivity_at_633_nm": {"ε1": -6.3, "ε2": 1.9}, "interband_ε2": {"0.5 eV": 11, "0.75 eV": 3.9, "1 eV": 2.5, "1.25 eV": 2.1, "1.5 eV": 1.7, "2 eV": 1.5, "3 eV": 1.2, "5 eV": 4.3}, "plasmonic_quality_−ε1/ε2_at_633_nm": 3.3, "colour_CIELAB": {"L*": 86, "a*": -2, "b*": 40, "C*": 40}, "sunlight_absorbed_by_an_opaque_piece_percent": 25, "daylight_through_a_10_nm_film_percent": 78, "width_of_hyperbolic_range_eV": 0.0, "absorption_of_a_small_sphere_in_water_um2_per_um3": {"400 to 700 nm": 61, "700 to 1350 nm": 3.0}, "mean_interband_ε2_from_800_to_2500_nm": 3.4}, "structure": {"cell": {"a": 7.548, "c": 18.46}, "sites": [["Y", "9d", 0.5, 0, 0.5], ["Sc", "3a", 0, 0, 0], ["Sc", "3b", 0, 0, 0.5], ["Sc", "9e", 0.5, 0, 0], ["S", "6c", 0, 0, 0.2555], ["S", "18h", 0.163, 0.837, 0.587]], "relaxed_in": "r²SCAN", "starting_structure": "a calculated one from the Alexandria database"}, "ground_state": {"method": "r²SCAN", "program": "dft", "energy_above_hull_meV_per_atom": 28, "magnetic_order": "none"}, "notes_on_the_results": {"notes": ["The free electrons' plasma energy is 6.04 eV (6.0 across c and 6.1 along c). With the transitions between bands, the lowest plasmon lies at 2.92 eV, where the mean ε₁ rises through zero and ε₂, with the free electrons' part, is 1.4. By axis, the lowest plasmons are: 2.91 eV across c and 2.93 eV along c.", "Up to 8 eV, the mean ε₂ of the transitions between bands has a local peak of 7.6 at 6.0 eV. It is already over 1 at 0.3 eV, the lowest energy that is looked at, so no onset is given. But it falls under 1 higher up. Counting only energies below 5 eV, it stays there longest from 3.17 eV, and that stretch ends at 3.97 eV. It is over 1 at the plasmon, so no clear window, in which it would stay under 1, opens there.", "Between 0.5 and 5 eV, a small sphere of it in water absorbs with its most prominent peak at 2.26 eV, where its cross-section for each volume is 137 μm² per μm³ and ε is −3.5 + 1.8i. The sphere's plasmon needs ε₁ near −3.5 and a small ε₂."]}, "run_times": {"this_property": ["r²SCAN single point with independent-particle optics (16 atoms, 6×6×6 k-mesh, 198 bands, k·p interpolation between the k-points): 3.0 min on 4 vCPUs (Intel Xeon)."]}}